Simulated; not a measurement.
{"title": "Selective deposition: a molecule's loss from a full layer of EtSH [ethanethiol] on amorphous Al₂O₃ with 7.2 OH per nm², by heat", "notation": "A star marks what is bound to the surface. Where an atom or a bond is called the face's, it may be the layer's.", "scope": "Only a few sorts of loss were searched, and “the by-product” is whatever leaves the layer. The molecule's going back as it came isn't among them. A step that takes a proton of the face's was tried only for a molecule with one nearby. No other isomer of what leaves was searched.", "series": [{"series": "Selective deposition: a molecule's loss from a layer of EtSH [ethanethiol] on each surface, by heat", "what_changes": "the surface"}, {"series": "Selective deposition: a molecule's loss from a layer of each inhibitor on amorphous Al₂O₃ with 7.2 OH per nm², by heat", "what_changes": "the inhibitor"}], "method": {"slab": "The slab was cut from a glass that the learned potential PET-MAD-S 1.6 quenched from the melt, and that r²SCAN+rVV10 relaxed to zero stress. Its lower part is held, and carries three split water molecules. That potential placed the water, and annealed the slab, and r²SCAN+rVV10 then chose among several forms. It carries a layer of C₂H₅S from EtSH, held by S–Al bonds, in place of some of the face's OH (EtSH + OH* → C₂H₅S* + H₂O), with 5 in the cell, or 4.5 per nm². Learned potentials proposed that packing, and it's full by our own criterion. For each sort of loss up to three molecules were tried, from the half that the potential finds better held (or the nearest pairs, for a disulfide), and the easiest is given. A weaker one may go sooner, and the last ones later. For this record DFT relaxed all but the 52 held atoms of the slab's 141 (Al₃₆C₁₀H₃₄S₅O₅₆), in a periodic cell of 10.36 by 10.70 Å at 90° (1.11 nm²) that is 30 Å high.", "dft": "Plane-wave PAW DFT, with a cutoff of 540 eV (around which the plane waves fade out), the Γ point alone, Gaussian smearing of 0.01 eV and a dipole correction. Each gas is one molecule in a box, at the same cutoff. Structures were converged on r²SCAN+rVV10's own forces, to 0.03 eV/Å unless a doubt says otherwise, by our optimiser, in which a learned potential only chooses the next point. Each energy is then a single point with a search for lower electronic states, magnetic ones included. The values in HSE06-D3(BJ), optB88-vdW, rev-vdW-DF2 and ωB97M-V are such single points on r²SCAN+rVV10's structures, and not those methods' own minima or saddles.", "search_for_reactions": "The sorts of reaction were chosen by rule, from the molecule's groups and the face's sites. Each was searched with the potential PET-MAD (PET-MAD-S 1.6, learned from r²SCAN without spin), with D3(BJ) added, from many conformers at a few sites of each kind, by climbing from half-made bonds and by driving them. DFT followed the likeliest paths of the likeliest sorts, going by their tops and by how firmly their products are held. A product is its own path's, and a lower one may lie at another site. A saddle has a negative curvature in DFT, and was followed down on both sides. No barrier was searched for between the layer and a path's own start. A lower path, or another reaction altogether, may exist.", "warnings": "The optimiser's points go through the program's interface for dynamics, which can warn of a trajectory's energy whenever the search jumps to an unrelated structure. A real change of electronic state at a given structure shows against its single point, and is then listed as a doubt.", "states": "All of these are r²SCAN+rVV10's, unless a key names another method. An atom's number is its place in the cell, and a bonded neighbour is any atom within about 1.3 times the sum of the covalent radii, which at a saddle can be a mere contact. Energies count from the surface before the step, with any arriving gas far away. An imaginary wavenumber is from DFT's curvature along a direction that the optimiser's model gave, so its size is a lower limit. A slab's gap and edges are those of the whole thin slab at its k-points, surface states and underside included, so they aren't the material's own. Where a molecule has no bound empty level, its LUMO is a state of its box. The dipole is the whole cell's, and is positive where its positive end is on top. Positions are those of the molecule and the atoms that hold it, with the vacuum along +z."}, "known_errors": ["This method's transition states missed our check against measurements: r²SCAN+rVV10 put 18 of 19, mostly of small molecules on silicon and metals, lower against the gas than experiments do, and was off by 0.38 eV on average (76% of their mean size, or 3.7 decades in a rate at 250 °C), and rev-vdW-DF2 by 0.30 eV (59%). A second check judged r²SCAN+rVV10's mean errors by pass marks that we fixed beforehand. Its measurements are mostly of small molecules, and its desorptions mostly of weakly bound ones, near 200 K. The 55 free-energy barriers to desorption from metals were 22% off, mostly too high, which passes, but is no better than guessing one value for all (rev-vdW-DF2 was 30% off, mostly too low, and misses). Without Au and Ag r²SCAN+rVV10's error is 32%, which would miss. The 31 on bare oxides and graphite were 18% off, which passes (rev-vdW-DF2 was 29% off, and misses). The 20 prefactors of desorption were 1.5 decades off, mostly too high, which only just passes, but is no better than guessing one value for all. The 16 free-energy barriers to a first reaction on metals were 26% off, mostly too low, which misses (rev-vdW-DF2 was 26% off, mostly too low, and misses). The 14 free-energy barriers to a layer's decomposition on metals were 51% off, mostly too high, which misses, and is no better than guessing one value for all (rev-vdW-DF2 was 50% off, and misses). The worst was four times too high, in a perfect layer that left its fragments no free site, and 3 more layers gave no value. The 10 chances that a precursor reacts at a collision were 4.2 decades off, too high in 8, which misses, and is no better than guessing one value for all (rev-vdW-DF2 was 4.0 decades off, too high in 8, and misses). About half of those references are our estimates from the dose that saturates a face, whereas the calculation is for its best site. The 12 chances that H₂ or CH₄ reacts at a collision with a metal were 1.6 decades off, too high in 12, which passes (rev-vdW-DF2 was 1.0 decades off, too high in 10, and passes). The 43 full layers' densities were 27% off, which misses. On metals the outcome was right for 42 of 43 molecules that react on heating, and 18 of 27 that leave whole, which misses. Another 5 of its slowest cases hadn't ended. No rate was checked for a precursor of Mo, Ru or Hf, on a native oxide, or for any precursor on a layer.", "Outside the rates, energies are electronic ones, extrapolated to no smearing, with no zero-point, thermal or entropy terms and no spin–orbit coupling. They hold for this slab and coverage, and the slab's size wasn't varied for this case.", "The layer is one small, perfect patch, and its neighbours' rearranging adds noise to every energy. A molecule beside a gap, a step or an earlier loss may go much sooner. One that has made further bonds to the face or to its neighbours, which this layer leaves out, may go much later.", "These are calculated steps on ideal slabs, and no forecast of whether or where a film grows, even where the methods agree. A rule that we built on such steps called 22 of 50 published cases of selective deposition rightly (44%), where always saying “no selectivity” gets 25.", "The Al₂O₃ slab isn't in its lowest form. The values here count from the slab as it was prepared, unless they say otherwise."], "doubts": ["This is one patch of 1.1 nm² of one glass, whose sites differ from each other and from other patches'."], "reactions": [{"sort": "leaving with a proton of the face's", "equation": "C₂H₅S* + H* → EtSH", "reacting_bonds": {"where_the_path's_search_began": "with the proton of an OH bonded to two Al, for the third molecule that was tried", "bonds_to_form": ["H99–S128"], "bonds_to_break": ["O98–H99"], "bonds_free_to_break_or_stay": ["S128–Al87"]}, "outcome": "One saddle was found on the path.", "doubts": ["Some of these results are doubtful; see the notes after them."], "values": [{"quantity": "energy of the highest saddle, from the surface before it", "eV": {"r²SCAN+rVV10": 0.85, "HSE06-D3(BJ)": 0.9, "optB88-vdW": 0.84, "rev-vdW-DF2": 0.85, "ωB97M-V": 0.9}, "agreement": "The slab's 5 methods with dispersion agree on the sign, and span 0.06 eV, or 7% of r²SCAN+rVV10's value."}, {"quantity": "reaction energy with all the products on the surface, from the surface before it", "eV": {"r²SCAN+rVV10": 0.75, "HSE06-D3(BJ)": 0.77, "optB88-vdW": 0.8, "rev-vdW-DF2": 0.82, "ωB97M-V": 0.75}, "agreement": "The slab's 5 methods with dispersion agree on the sign, and span 0.07 eV, or 9% of r²SCAN+rVV10's value."}, {"quantity": "reaction energy with the by-product in the gas, from the surface before it", "eV": {"r²SCAN+rVV10": 1.86, "HSE06-D3(BJ)": 1.92, "optB88-vdW": 2.06, "rev-vdW-DF2": 1.89, "ωB97M-V": 1.92}, "agreement": "The slab's 5 methods with dispersion agree on the sign, and span 0.20 eV, or 11% of r²SCAN+rVV10's value."}, {"quantity": "desorption energy of the by-product, which includes the surface's relaxation afterwards, with no barrier searched for", "eV": {"r²SCAN+rVV10": 1.11, "HSE06-D3(BJ)": 1.15, "optB88-vdW": 1.26, "rev-vdW-DF2": 1.08, "ωB97M-V": 1.18}, "agreement": "The slab's 5 methods with dispersion agree on the sign, and span 0.18 eV, or 16% of r²SCAN+rVV10's value."}], "states": [{"state": "the path's start", "is": "a minimum", "energy_eV": -0.02, "lengths_Å": {"H99–S128": 2.62, "O98–H99": 0.97, "S128–Al87": 2.23}}, {"state": "the saddle", "is": "a saddle", "energy_eV": 0.85, "lengths_Å": {"H99–S128": 1.41, "O98–H99": 1.81, "S128–Al87": 2.4}, "angles_deg": {"O98–H99–S128": 162, "Al87–S128–H99": 90}, "imaginary_wavenumber_per_cm": 45, "bonded_neighbours_Å": {"Al87": "O88 1.74, O71 1.77, O81 1.79, S128 2.40", "O98": "Al83 1.75, Al75 1.77", "H99": "S128 1.41", "S128": "H99 1.41, C127 1.84, Al87 2.40"}, "bader_charges_e": {"Al87": 2.56, "O98": -1.65, "H99": 0.22, "S128": -0.37}, "gap_eV": {"r²SCAN+rVV10": 3.08, "HSE06-D3(BJ)": 3.79}, "dipole_e_Å": -0.23, "other_bonds_since_the_reactants": "Al75–O79 parted"}, {"state": "the path's end", "is": "a minimum", "energy_eV": 0.75, "lengths_Å": {"H99–S128": 1.36, "O98–H99": 2.3, "S128–Al87": 2.55}, "bonded_neighbours_Å": {"Al87": "O71 1.80, O88 1.81, O81 1.83, O78 2.06, O56 2.18, S128 2.55", "O98": "Al83 1.74, Al75 1.75", "H99": "S128 1.36", "S128": "H99 1.36, C127 1.84, Al87 2.55"}, "bader_charges_e": {"Al87": 2.58, "O98": -1.67, "H99": 0.08, "S128": -0.17}, "gap_eV": {"r²SCAN+rVV10": 2.8, "HSE06-D3(BJ)": 3.5}, "dipole_e_Å": -0.37, "other_bonds_since_the_reactants": "O56–Al87 and O78–Al87 formed, and Al75–O79 parted"}, {"state": "the surface after the step", "is": "a minimum", "bonded_neighbours_Å": {"Al87": "O71 1.79, O88 1.81, O81 1.81, O56 1.90, O78 1.98", "O98": "Al83 1.73, Al75 1.74"}, "bader_charges_e": {"Al87": 2.59, "O98": -1.68}, "gap_eV": {"r²SCAN+rVV10": 2.5, "HSE06-D3(BJ)": 3.2}, "band_edges_from_the_vacuum_eV": {"r²SCAN+rVV10": {"highest_filled": -5.14, "lowest_empty": -2.64}, "HSE06-D3(BJ)": {"highest_filled": -5.66, "lowest_empty": -2.46}}, "dipole_e_Å": -0.6, "other_bonds_since_the_reactants": "O56–Al87 and O78–Al87 formed, and Al75–O79 parted"}, {"state": "the leaving gas", "is": "a molecule of C₂H₆S", "lengths_Å": {"H99–S128": 1.34}, "bonded_neighbours_Å": {"H99": "S128 1.34", "S128": "H99 1.34, C127 1.82"}, "bader_charges_e": {"H99": -0.06, "S128": 0.0}, "homo_lumo_gap_eV": {"r²SCAN+rVV10": 5.41, "HSE06-D3(BJ)": 5.79}}], "positions_Å": {"the saddle": "O71 8.67 6.63 15.96; Al75 9.18 2.44 16.10; O81 6.07 4.78 14.90; Al83 8.12 0.12 15.87; Al87 7.59 5.25 15.71; O88 8.75 3.99 15.38; O98 7.67 1.66 16.59; H99 7.02 3.13 17.41; C126 4.41 4.26 19.11; C127 5.05 4.61 17.78; S128 6.88 4.46 17.86; H129 4.72 4.95 19.90; H130 3.32 4.30 19.01; H131 4.67 3.24 19.42; H132 4.69 3.98 16.97; H133 4.85 5.65 17.52", "the surface after the step": "O56 8.62 5.92 13.50; O71 8.80 6.65 15.94; Al75 8.90 2.53 16.08; O78 6.48 7.17 14.79; O81 6.05 4.73 14.91; Al83 8.02 10.81 15.80; Al87 7.64 5.58 15.09; O88 8.67 4.10 15.28; O98 7.47 1.60 16.40"}, "notes_on_the_results": {"doubts": ["Its top has no imaginary vibration among the atoms that were moved, so it's very flat, or needs more of the face to move."]}}, {"sort": "loss of an alkene", "equation": "C₂H₅S* → C₂H₄ + S* + H*", "reacting_bonds": {"where_the_path's_search_began": "with a hydrogen going to an O atom bonded to three Al, for the second molecule that was tried", "bonds_to_form": ["H113–O84"], "bonds_to_break": ["S112–C111", "C110–H113"]}, "outcome": "One saddle was found on the path.", "values": [{"quantity": "energy of the highest saddle, from the surface before it", "eV": {"r²SCAN+rVV10": 2.29, "HSE06-D3(BJ)": 2.42, "optB88-vdW": 2.26, "rev-vdW-DF2": 2.21, "ωB97M-V": 2.53}, "agreement": "The slab's 5 methods with dispersion agree on the sign, and span 0.32 eV, or 14% of r²SCAN+rVV10's value."}, {"quantity": "reaction energy with all the products on the surface, from the surface before it", "eV": {"r²SCAN+rVV10": 1.87, "HSE06-D3(BJ)": 1.86, "optB88-vdW": 1.87, "rev-vdW-DF2": 1.85, "ωB97M-V": 1.75}, "agreement": "The slab's 5 methods with dispersion agree on the sign, and span 0.12 eV, or 6% of r²SCAN+rVV10's value."}, {"quantity": "reaction energy with the by-product in the gas, from the surface before it", "eV": {"r²SCAN+rVV10": 2.05, "HSE06-D3(BJ)": 2.1, "optB88-vdW": 2.06, "rev-vdW-DF2": 1.93, "ωB97M-V": 1.97}, "agreement": "The slab's 5 methods with dispersion agree on the sign, and span 0.17 eV, or 8% of r²SCAN+rVV10's value."}, {"quantity": "desorption energy of the by-product, which includes the surface's relaxation afterwards, with no barrier searched for", "eV": {"r²SCAN+rVV10": 0.18, "HSE06-D3(BJ)": 0.25, "optB88-vdW": 0.19, "rev-vdW-DF2": 0.08, "ωB97M-V": 0.21}, "agreement": "The slab's 5 methods with dispersion agree on the sign, and span 0.17 eV, or 94% of r²SCAN+rVV10's value."}], "states": [{"state": "the saddle", "is": "a saddle", "energy_eV": 2.29, "lengths_Å": {"H113–O84": 1.29, "S112–C111": 2.69, "C110–H113": 1.37}, "angles_deg": {"C110–H113–O84": 170}, "imaginary_wavenumber_per_cm": 1014, "bonded_neighbours_Å": {"O84": "Al82 1.83, Al68 1.94, Al62 1.95", "C110": "H115 1.09, H114 1.09, H113 1.37, C111 1.37", "C111": "H116 1.08, H117 1.08, C110 1.37", "S112": "Al73 2.19, Al82 2.33", "H113": "C110 1.37"}, "bader_charges_e": {"O84": -1.6, "C110": -0.17, "C111": -0.01, "S112": -1.45, "H113": 0.44}, "gap_eV": {"r²SCAN+rVV10": 2.44, "HSE06-D3(BJ)": 3.32}, "dipole_e_Å": -0.24}, {"state": "the path's end", "is": "a minimum", "energy_eV": 1.87, "lengths_Å": {"H113–O84": 0.99, "S112–C111": 3.14, "C110–H113": 2.27}, "bonded_neighbours_Å": {"O84": "H113 0.99, Al82 1.88, Al68 1.98, Al62 2.09", "C110": "H115 1.08, H114 1.09, C111 1.33", "C111": "H117 1.08, H116 1.09, C110 1.33", "S112": "Al73 2.18, Al82 2.30", "H113": "O84 0.99"}, "bader_charges_e": {"O84": -1.56, "C110": -0.11, "C111": -0.07, "S112": -1.54, "H113": 0.63}, "gap_eV": {"r²SCAN+rVV10": 3.08, "HSE06-D3(BJ)": 3.8}, "dipole_e_Å": -0.45}, {"state": "the surface after the step", "is": "a minimum", "lengths_Å": {"H113–O84": 0.97}, "bonded_neighbours_Å": {"O84": "H113 0.97, Al82 1.81, Al68 1.84", "S112": "Al73 2.17, Al82 2.19", "H113": "O84 0.97"}, "bader_charges_e": {"O84": -1.5, "S112": -1.55, "H113": 0.62}, "gap_eV": {"r²SCAN+rVV10": 2.99, "HSE06-D3(BJ)": 3.72}, "band_edges_from_the_vacuum_eV": {"r²SCAN+rVV10": {"highest_filled": -5.35, "lowest_empty": -2.36}, "HSE06-D3(BJ)": {"highest_filled": -5.88, "lowest_empty": -2.16}}, "dipole_e_Å": -0.41, "other_bonds_since_the_reactants": "O45–Al62 formed, and Al62–O84 and O74–Al82 parted"}]}], "run_times": ["r²SCAN+rVV10 relaxation, with the learned potential PET-MAD choosing the steps, 3 runs (132 to 141 atoms): 58 to 119 s each on 16 vCPUs (AMD EPYC, Intel Xeon).", "r²SCAN+rVV10 single point, with a search for lower electronic states, 10 runs (132 to 141 atoms): 40 to 126 s each on 16 vCPUs (AMD EPYC).", "search for the step's paths with the learned potential PET-MAD and D3(BJ), 2 runs (141 atoms): 3,200 to 7,745 s each on 32 vCPUs (AMD EPYC).", "r²SCAN+rVV10 search for saddles and their ends in the DFT code, with the learned potential PET-MAD choosing the steps, 2 runs (141 atoms): 717 to 891 s each on 16 vCPUs (AMD EPYC).", "r²SCAN+rVV10 relaxation of a molecule in the DFT code, with the learned potential PET-MAD choosing the steps, 2 runs (6 to 9 atoms): 28 to 35 s each on 8 vCPUs (Intel Xeon).", "r²SCAN+rVV10 single point of a molecule in the DFT code, with a search for lower electronic states, 2 runs (6 to 9 atoms): 80 to 98 s each on 8 vCPUs (Intel Xeon).", "rev-vdW-DF2 single point of a molecule in the DFT code, with a search for lower electronic states, 2 runs (6 to 9 atoms): 27 to 57 s each on 8 vCPUs (Intel Xeon).", "optB88-vdW single point of a molecule in the DFT code, with a search for lower electronic states, 2 runs (6 to 9 atoms): 19 to 50 s each on 8 vCPUs (Intel Xeon).", "HSE06-D3(BJ) single point of a molecule in the DFT code, with a search for lower electronic states, 2 runs (6 to 9 atoms): 18 to 25 s each on 8 vCPUs (Intel Xeon).", "ωB97M-V single point of a molecule in the DFT code, with a search for lower electronic states, 2 runs (6 to 9 atoms): 55 to 102 s each on 8 vCPUs (Intel Xeon).", "rev-vdW-DF2 single point, with a search for lower electronic states (141 atoms): 39 s on 16 vCPUs (AMD EPYC).", "optB88-vdW single point, with a search for lower electronic states (141 atoms): 41 s on 16 vCPUs (AMD EPYC).", "HSE06-D3(BJ) single point, with a search for lower electronic states (141 atoms): 14 s on one H200.", "ωB97M-V single point, with a search for lower electronic states (141 atoms): 24 s on one H200.", "rev-vdW-DF2 single points on 3 structures in the DFT code, with a search for lower electronic states, 2 runs (141 atoms): 96 to 98 s each on 16 vCPUs (AMD EPYC).", "optB88-vdW single points on 3 structures in the DFT code, with a search for lower electronic states, 2 runs (141 atoms): 100 to 127 s each on 16 vCPUs (AMD EPYC).", "HSE06-D3(BJ) single points on 3 structures in the DFT code, with a search for lower electronic states, 2 runs (141 atoms): 35 to 37 s each on one H200.", "ωB97M-V single points on 3 structures in the DFT code, with a search for lower electronic states, 2 runs (141 atoms): 60 to 63 s each on one H200.", "r²SCAN+rVV10 force constants by finite differences in the DFT code, 5 runs (132 to 141 atoms): 77 to 778 s each on 16 vCPUs (AMD EPYC, Intel Xeon).", "r²SCAN+rVV10 force constants by finite differences in the DFT code (9 atoms): 324 s on 8 vCPUs (Intel Xeon)."]}